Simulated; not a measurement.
{"formula": "MnTi4(PO4)6", "space_group": "R-3", "property": "surface energy and band edges", "of": {"face": "(0 0 0 1)", "termination": "Ti, with 3 O at 0.12 Å beneath it as cut"}, "method": {"name": "r²SCAN+U (U = 1.7 eV on Mn and 1.4 eV on Ti) on a slab, with HSE06 for the band edges that are marked so", "program": "dft", "known_error": "Magnets with a gap are untested, and on ten faces of other crystals ionisation energies were on average 0.8 eV too low in r²SCAN and 0.4 eV off in HSE06, and up to 1.7 and 1.1 too low. No slab in those tests had a U."}, "notes": ["The slab was started in the crystal's magnetic order, and no other was tried at the face.", "The band edges are the crystal's own, and leave out the face's states in the gap.", "The moments are sizes, for each element's outermost atoms, however deep those lie. Each is within a sphere whose radius is about 0.4 of its atom's shortest bond, so a change in that bond at the face changes the value by that alone.", "The cut breaks 9.4 Ti–O (1.87 Å) bonds per nm², for the two new faces together.", "With a U, the d or f electrons at a face may have several states, and no other was sought.", "The slab is bare and stoichiometric. A learned potential (PET-OMat) chose its cut and starting positions, from which r²SCAN+U relaxed it, with its middle held. A reconstruction may have been missed.", "The remaining notes are on the crystal's structure and ground state.", "In our tests on oxides of divalent Mn or Ni, the gap in r²SCAN with a U was mostly too narrow, by up to 1.8 eV.", "r²SCAN+U can choose the wrong magnetic order, or give one to a crystal that really has none."], "caution": "Some of these results are doubtful; see the notes after them.", "values": {"surface_energy_J_per_m2": 0.86, "ionisation_energy_eV": 7.93, "electron_affinity_eV": 4.9, "ionisation_energy_hse06_eV": 8.7, "electron_affinity_hse06_eV": 4.59, "gap_at_face_eV": 1.49, "filled_surface_states_above_valence_top_eV": 1.24, "empty_surface_states_below_conduction_bottom_eV": 0.29, "tensile_surface_stress_averaged_over_directions_N_per_m": 2.9, "outer_atoms_move_out_from_slab_middle_A": {"Ti": -0.62}, "moment_within_spheres_of_topmost_atoms_μB": {"Mn": 4.09}, "their_moment_within_spheres_in_the_crystal_μB": {"Mn": 4.37}}, "structure": {"cell": {"a": 8.574, "c": 21.021}, "sites": [["Mn", "3a", 0, 0, 0], ["Ti", "6c", 0, 0, 0.1468], ["Ti", "6c", 0, 0, 0.3658], ["P", "18f", 0.0063, 0.2906, 0.7469], ["O", "18f", 0.0078, 0.1905, 0.8077], ["O", "18f", 0.0217, 0.1963, 0.6884], ["O", "18f", 0.0202, 0.8373, 0.9202], ["O", "18f", 0.0322, 0.2, 0.4158]], "relaxed_in": "r²SCAN+U (U = 1.7 eV on Mn and 1.4 eV on Ti)", "starting_structure": "a calculated one from the Materials Project", "slab": {"atoms": 105, "thickness_A": 21.0, "surface_cell": {"a": 8.57, "b": 8.57, "gamma": 120.0}}}, "ground_state": {"method": "r²SCAN+U", "program": "dft", "energy_above_hull_meV_per_atom": 0, "magnetic_order": "ferromagnetic", "kind_of_order_is_decided_in_this_method": false}, "notes_on_the_results": {"notes": ["Relaxing moves O atoms by up to 1.7 Å, so the values are of a face that has rearranged, and may no longer end as it was cut.", "The surface energy isn't converged with thickness, or else the two slabs' spins or orbitals are in different states: a thinner slab gives 1.11 J/m².", "The gap at the face isn't converged with thickness: a thinner slab's is at most 0.68 eV.", "Another cut of this face gives 0.59 J/m².", "The remaining notes are on the crystal's structure and ground state.", "The magnetic order is undecided, since the lowest states are too close to rank with confidence. The spins lie 8.6 Å or more apart and hardly couple, so they would be paramagnetic at all but the lowest temperatures.", "The gap depends on the order: in r²SCAN+U and on the same k-points, another state, with opposed spins and no net moment, has a gap that is 0.08 eV wider."]}, "run_times": {"this_property": ["The learned potential PET-OMat, first guess at the structure, which DFT may not use (35 atoms): 15 s on 4 vCPUs (AMD EPYC).", "The learned potential PET-OMat, screening and relaxations of candidate slabs, 6 runs: from 11 s (at most 96 atoms) to 31 min (at most 200 atoms, 12 faces) on 16 vCPUs, summing to 53 min.", "r²SCAN+U relaxation in a fixed cell, 5 runs (spin-polarised, cell with vacuum): from 44 s (70 atoms, 4 k-points, 6 steps) to 3.6 min (140 atoms, 2 k-points, 7 steps) on 16 vCPUs, summing to 10 min.", "r²SCAN+U single point, 13 runs (spin-polarised): from 19 s (70 atoms, 4 k-points, cell with vacuum) to 5.5 min (105 atoms, 9 k-points, cell with vacuum) on 16 vCPUs (AMD EPYC), summing to 18 min.", "r²SCAN+U single point (105 atoms, 49 k-points, spin-polarised, cell with vacuum): 11 min on 32 vCPUs (AMD EPYC).", "r²SCAN+U single point with band energies, 2 runs (105 atoms, bands at 8 k-points, spin-polarised, cell with vacuum): 76 s (9 k-points) and 93 s (16 k-points) on 16 vCPUs (AMD EPYC).", "r²SCAN+U single point with band energies (35 atoms, 16 k-points, bands at 1 k-point, spin-polarised): 26 s on 4 vCPUs (AMD EPYC).", "HSE06 single point with band energies (35 atoms, 16 k-points, bands at 3 k-points, spin-polarised): 77 s on 16 vCPUs (AMD EPYC).", "HSE06 single point, 3 runs (70 atoms, 4 k-points, spin-polarised, cell with vacuum): 2.8 to 3.1 min each on 16 vCPUs (AMD EPYC), summing to 8.8 min.", "r²SCAN+U relaxation in a fixed cell, 2 runs (4 k-points, spin-polarised, cell with vacuum): 1.8 min (105 atoms, 9 steps) and 2.6 min (70 atoms, 23 steps) on 16 vCPUs (AMD EPYC).", "r²SCAN+U single point, 3 runs (spin-polarised, cell with vacuum): from 35 s (70 atoms, 4 k-points) to 96 s (105 atoms, 9 k-points) on 16 vCPUs (AMD EPYC), summing to 3.0 min.", "r²SCAN+U single point with band energies (105 atoms, 9 k-points, bands at 20 k-points, spin-polarised, cell with vacuum): 3.0 min on 16 vCPUs (AMD EPYC).", "Together these used 34 vCPU-hours.", "These runs were for 5 cuts of its faces together."]}}